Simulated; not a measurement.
{"formula": "RbCeMnS3", "space_group": "Cmcm", "property": "orbital make-up of the electronic states", "method": {"name": "r²SCAN+rVV10, with Löwdin's projections of the states", "program": "our DFT code", "known_error": "In our tests on 61 crystals, our DFT code and VASP agreed within 0.05 eV on a centre and 1 point on a share nine times in ten, but another choice of orbitals often changes a share by 10 to 60% of itself, and typically moves a centre by 0.1 eV, or by 0.3 for an early metal's d and 0.7 for a metal's p."}, "notes": ["Our DFT code projects the states on free atoms' orbitals, made orthogonal by Löwdin's method, and our own script averages over energy, so counts and shares are approximate.", "A shell's centre is the mean energy of the middle 80% of its filled states, over all its element's atoms, and its marks are the means around their 10% and 90% points. Its count includes its share of the bonds, so a formally empty shell has one too.", "Energies are from the valence-band top, and states are counted down to −12 eV, or −17 for Rb 4p, Ce 5d and S 3p. A shell may have gaps between its marks, so its centre is a mean and needn't be a level. Weight in a distant band can pull a mark far out, and the centre too.", "The shares of the highest filled and the lowest empty state are means over any states that are degenerate with them. Those within 0.3 eV can differ, since a flatter band nearby can outweigh that state.", "The rest of the states lies in shells that aren't named, such as most elements' outer s, or in no orbital, as between the atoms. Most metals' empty p shells aren't projected on, so their neighbours' counts and shares take in part of that weight.", "The d shell of Ce is wide enough to take in part of the neighbours' states, so its weight in the filled states can be too high.", "These states are calculated without spin–orbit coupling, which would split Ce 4f and Rb 4p.", "The remaining notes are on the crystal's structure and ground state.", "r²SCAN leaves the 4f electron of trivalent Ce at the Fermi level, which can make an insulator a metal. A partly filled 4f shell has several states in r²SCAN, and a calculation can end in one that is up to 0.1 eV per atom above the lowest.", "Beside the open 4f shell of trivalent Ce, Eu or Yb, the gap in r²SCAN+rVV10 usually opens at the 4f levels, and was 4 to 8 times too narrow in our tests on five oxides.", "r²SCAN+rVV10 can choose the wrong magnetic order, or give one to a crystal that really has none."], "structure": {"cell": {"a": 4.171, "b": 14.301, "c": 11.089}, "sites": [["Rb", "4c", 0, 0.2592, 0.25], ["Ce", "4a", 0, 0, 0], ["Mn", "4c", 0, 0.5371, 0.25], ["S", "4c", 0, 0.9455, 0.25], ["S", "8f", 0, 0.3758, 0.5699]], "relaxed_in": "r²SCAN+rVV10", "starting_structure": "a calculated one from the Alexandria database"}, "values": {"filled_shells": {"Rb 4p": {"electrons_per_atom": 6.0, "centre_eV": -11.72, "lower_mark_eV": -11.9, "upper_mark_eV": -11.6}, "Ce 5d": {"electrons_per_atom": 1.8, "centre_eV": null, "lower_mark_eV": null, "upper_mark_eV": -2.4}, "Ce 4f": {"electrons_per_atom": 1.2, "centre_eV": -0.3, "lower_mark_eV": -2.5, "upper_mark_eV": 0.0}, "Mn 3d": {"electrons_per_atom": 5.3, "centre_eV": -3.73, "lower_mark_eV": -4.9, "upper_mark_eV": -1.8}, "S 3p": {"electrons_per_atom": 4.9, "centre_eV": -3.41, "lower_mark_eV": -4.9, "upper_mark_eV": -2.0}}, "shares_within_0.3_eV_of_the_valence_band_top_percent": {"Ce 4f": 98, "Mn 3d": 1, "the rest": 1}, "shares_within_0.3_eV_of_the_conduction_band_bottom_percent": {"Ce 4f": 44, "Mn 3d": 30, "Ce 5d": 17, "S 3p": 3, "the rest": 6}, "shares_of_the_highest_filled_state_percent": {"Ce 4f": 99, "S 3p": 1}, "shares_of_the_lowest_empty_state_percent": {"Mn 3d": 40, "Ce 5d": 32, "Ce 4f": 20, "S 3p": 2, "the rest": 6}}, "ground_state": {"method": "r²SCAN+rVV10", "program": "our DFT code", "energy_above_hull_meV_per_atom": 31, "magnetic_order": "antiferromagnetic"}, "notes_on_the_results": {"notes": ["Part of Ce 5d lies far down, among the s bands, which pull its lower mark down to −13.1 eV, and can pull its centre too, which comes out at −4.73 eV, so neither is given as a value.", "The highest energy at which Rb 4p holds most of the states is −11.57 eV, and the next band begins 5.75 eV above that."]}, "run_times": {"this_property": ["Our DFT code, r²SCAN+rVV10 single point with density of states (24 atoms, 48 k-points, 280-point k-mesh for the density of states, spin-polarised): 4.9 min on 16 vCPUs (Intel Xeon)."]}}